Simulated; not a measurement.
{"formula": "NbTeI3", "space_group": "P2/c", "property": "band gap", "method": {"name": "HSE06, without phonons or spin–orbit coupling, but for the values that name the coupling", "program": "dft", "known_error": "We have no test on such crystals, and in our tests on other compounds of early transition metals HSE06 was usually wider than the measured gap, mostly an edge of absorption, by 0.4 to 1.0 eV."}, "notes": ["The change that spin–orbit coupling makes to the gap is from HSE06 made self-consistent with it.", "Coordinates of k are in the reciprocal axes of the conventional cell."], "structure": {"cell": {"a": 7.162, "b": 7.465, "c": 13.511, "beta": 98.52}, "sites": [["Nb", "4g", 0.0654, 0.1443, 0.1531], ["Te", "4g", 0.1762, 0.4156, 0.3023], ["I", "4g", 0.1509, 0.1883, 0.5449], ["I", "4g", 0.2596, 0.0621, 0.8074], ["I", "4g", 0.3642, 0.2955, 0.0705]], "relaxed_in": "r²SCAN+rVV10", "starting_structure": "a calculated one from the Materials Project"}, "values": {"band_gap_eV": 1.22, "gap_type": "indirect", "valence_top_at": "Γ", "conduction_bottom_at": "zone-boundary point k = (0.5, 0.5, 0)", "least_direct_gap_eV": 1.27, "least_direct_gap_at": "Γ", "band_gap_with_spin_orbit_eV": 1.19, "least_direct_gap_with_spin_orbit_eV": 1.24}, "ground_state": {"method": "r²SCAN+rVV10", "program": "dft", "energy_above_hull_meV_per_atom": 0, "band_gap_eV": 0.66, "band_gap_with_spin_orbit_eV": 0.65, "magnetic_order": "none"}, "run_times": {"this_property": ["HSE06 single point with band energies (20 atoms, 18 k-points, bands at 7 k-points): 42 s on 32 vCPUs (AMD EPYC).", "HSE06 single point with band energies (20 atoms, 9 k-points, bands at 1 k-point): 34 s on 16 vCPUs (Intel Xeon).", "HSE06+SOC single point with band energies (20 atoms, 9 k-points, bands at 1 k-point): 2.0 min on 32 vCPUs (AMD EPYC).", "Together these used 96 vCPU-minutes."]}}